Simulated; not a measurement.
{"formula": "CaAgP", "space_group": "P-62m", "property": "pair of antisites", "of": {"defect": "Ag and Ca on each other's sites", "charge": 0}, "method": {"name": "r²SCAN supercell, relaxed in a fixed cell", "program": "dft", "known_error": "It wasn't checked against measurement; in our tests larger cells changed it by up to 0.52 eV, and may change it by more where the two atoms aren't neighbours or leave their sites."}, "notes": ["Two nearby atoms of unlike elements, from among Ag and Ca, were exchanged in a supercell of 63 atoms that repeats every 10.9 Å, and all atoms were relaxed in the fixed cell."], "caution": "The crystal's structure or ground state is in some doubt; see the notes after the results.", "values": {"energy_to_exchange_two_nearby_atoms_eV": 1.96}, "structure": {"cell": {"a": 7.031, "c": 4.184}, "sites": [["Ca", "3f", 0.4119, 0, 0], ["Ag", "3g", 0.7482, 0, 0.5], ["P", "1a", 0, 0, 0], ["P", "2d", "1/3", "2/3", 0.5]], "relaxed_in": "r²SCAN", "starting_structure": "a measured one from the Crystallography Open Database"}, "ground_state": {"method": "r²SCAN", "program": "dft", "energy_above_hull_meV_per_atom": 0, "magnetic_order": "none"}, "notes_on_the_results": {"notes": ["The cheapest pair is Ag–Ca (3.16 Å), whose exchange takes 1.96 eV.", "The mean distance to the atoms that were nearest to each site goes from 2.71 to 2.77 Å with Ca on Ag's site (4 P) and from 3.02 to 3.09 Å with Ag on Ca's site (1 Ca, 1 Ag and 5 P, which end at 2.64 to 3.38 Å). Those atoms are each site's nearest before the swap, and needn't be so afterwards.", "A learned potential (PET-OMat) gave DFT its first guesses, and found no other low minimum by pushing the atoms around this pair, leaving aside any in which it goes back. Also relaxed: Ag–Ca (3.28 Å), 0.02 eV higher.", "The remaining notes are on the crystal's structure and ground state.", "The ground state's bands, in r²SCAN, touch or overlap only slightly, and that functional can close a real gap."]}, "run_times": {"this_property": ["The learned potential PET-OMat, relaxations of a supercell with an antisite pair (63 atoms, 2 defect positions): 26 s on 16 vCPUs (Intel Xeon).", "r²SCAN relaxation in a fixed cell, 3 runs (63 atoms, 12 k-points): from 45 s (4 steps) to 77 s (7 steps) on 16 vCPUs (AMD EPYC), summing to 2.9 min.", "r²SCAN single point, 7 runs: from 10 s (9 atoms, 224 k-points) to 77 s (63 atoms, 32 k-points) on 16 vCPUs (AMD EPYC), summing to 6.7 min.", "r²SCAN single point (9 atoms, 84 k-points): 15 s on 4 vCPUs (AMD EPYC).", "Together these used 2.7 vCPU-hours.", "Its runs, timed or not, include those on the perfect crystal."]}}